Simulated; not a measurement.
{"formula": "KNa2NpO4", "space_group": "Fmmm", "property": "magnetic ground state among collinear orders", "method": {"name": "r²SCAN", "program": "dft", "known_error": "On compounds of Ce, Yb and the actinides in our tests, it told rightly whether a magnet has a net moment or is an antiferromagnet in 29 of 41, and gave moments to 30 of 43 that have no magnetic order."}, "notes": ["The moments are spins alone, and a site's is that within a sphere whose radius is about 0.4 of its atom's shortest bond.", "A label such as O3 counts that element's sites, in the structure's order.", "The values with spin–orbit coupling rest on a further run, with no atom moved and the spins started along c. All the others leave it out. A small change in an actinide's spin doesn't show that the coupling matters little.", "A partly filled 5f shell has several states in r²SCAN, and a calculation can end in one that is up to 0.1 eV per atom above the lowest, with another gap and another ranking of the magnetic orders.", "The moments on neptunium are the spins alone, without the orbital moment, which opposes the spin and is usually as large or larger. The real moments on neptunium, and their order, may be quite different, or they may vanish.", "r²SCAN puts the filled 5f levels of neptunium too high and the empty ones too low, so the real gap may be much wider than r²SCAN's, as it was by 1.5 to 2 eV in our tests of three dioxides.", "With spin–orbit coupling a gap in r²SCAN is usually too narrow, so it needn't be nearer the real one than the gap without."], "caution": "Some of these results are doubtful; see the notes after them.", "structure": {"cell": {"a": 7.073, "b": 9.531, "c": 13.544}, "sites": [["K", "8i", 0, 0, 0.1121], ["Na", "8e", 0.25, 0.25, 0], ["Na", "8f", 0.25, 0.25, 0.25], ["Np", "8i", 0, 0, 0.3678], ["O", "8d", 0.25, 0, 0.25], ["O", "8g", 0.304, 0, 0], ["O", "16m", 0, 0.2065, 0.3719]], "relaxed_in": "r²SCAN", "starting_structure": "a calculated one, made by putting other elements into a structure from the Materials Project or the Crystallography Open Database and relaxing it with the learned potential PET-OMat"}, "values": {"magnetic_order": "antiferromagnetic", "kind_of_order_is_decided_in_this_method": false, "net_moment_μB_per_formula_unit": 0.0, "site_moments_μB": {"Np": [1.71, -1.71], "O3": [0.09, -0.09]}, "with_spin_orbit": {"sizes_of_spin_moments_μB": {"Np": 1.57}}, "without_it_on_the_same_k_points": {"sizes_of_spin_moments_μB": {"Np": 1.71}}, "list_of_orders_from_another_structure_or_filling": [{"order": "the ground state's order (spins opposed in none of the Np–Np pairs at 3.55 Å, half at 4.75 Å and half at 5.74 Å)", "energy_meV_per_magnetic_atom": -183}, {"order": "spins opposed in all of the Np–Np pairs at 3.55 Å, half at 4.75 Å and half at 5.74 Å", "energy_meV_per_magnetic_atom": -172}, {"order": "parallel spins", "energy_meV_per_magnetic_atom": 0}, {"order": "spins opposed in none of the Np–Np pairs at 3.55 Å, none at 4.75 Å and all at 5.74 Å", "energy_meV_per_magnetic_atom": 0.6}, {"order": "spins opposed in none of the Np–Np pairs at 3.55 Å, all at 4.75 Å and all at 5.74 Å", "energy_meV_per_magnetic_atom": 15.2}]}, "ground_state": {"method": "r²SCAN", "program": "dft", "energy_above_hull_meV_per_atom": 18}, "notes_on_the_results": {"notes": ["By their coarse meshes of k-points, the list's energies can be several meV off.", "The magnetic order is undecided, since the lowest states are too close to rank with confidence. One of them has a net moment of 2.0 μB per formula unit, and the values are for another. Spins are parallel out to 3.58 Å, and opposed in half of the Np–Np pairs at 4.76 Å and in half at 5.73 Å. The spins form (111) layers 1.4 to 3.9 Å apart, two up and two down. The pairs that O bridges at over 140° are Np–O–Np at 4.76 Å (180°), half opposed.", "This is the lowest state found from 13 collinear starts. The list's distances and energies, per Np, are from rougher runs with fewer k-points, on the structure to which parallel spins first relaxed. With the two compared states relaxed and with the full k-points, this state lies 0.3 meV per Np below parallel spins. The gap depends on the order: in r²SCAN and on the same k-points, another state, with a net moment of 2.0 μB per formula unit, has a gap that is 0.15 eV narrower. The list leaves out further states, from +9.6 up. In the list, the states at 0 and +0.6 are metals.", "Parallel spins gain 155 meV per Np by a distortion that changes the crystal's symmetry, to which an opposed order led, and the comparison allows for that. Much of that gain may come from another filling of the f orbitals, and not from the atoms' moves.", "In its magnetic order, a distortion strains the crystal by up to 0.3% and shifts atoms by up to 0.01 Å, which is averaged out in the structure that is given.", "The list is from before parallel spins gained 155 meV per Np, so its differences hold much of that gain, and aren't couplings of the spins.", "The ground state's band edges weren't searched for again with spin–orbit coupling, so its gap with that may be too wide."]}}